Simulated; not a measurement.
{"formula": "Sr2Ru3O8", "space_group": "C2/m", "property": "band gap", "method": {"name": "HSE06, without phonons or spin–orbit coupling", "program": "dft", "known_error": "In our one test on a magnet of a 4d or 5d metal HSE06's gap was about 2 eV wider than the measured one, and in 44 magnetic insulators of 3d metals it missed by 0.7 eV on average."}, "notes": ["Whether the gap is direct is judged in the zone of the magnetic cell, which is twice as large as the crystal's primitive cell and folds its bands.", "The remaining notes are on the crystal's structure and ground state.", "r²SCAN can choose the wrong magnetic order, or give one to a crystal that really has none."], "caution": "Some of these results are doubtful; see the notes after them.", "values": {"band_gap_eV": 1.9, "gap_type": "indirect", "least_direct_gap_eV": 1.94}, "structure": {"cell": {"a": 11.507, "b": 6.346, "c": 5.272, "beta": 110.88}, "sites": [["Sr", "4i", 0.2804, 0, 0.8296], ["Ru", "2a", 0, 0, 0], ["Ru", "4h", 0, 0.2569, 0.5], ["O", "4i", 0.0929, 0, 0.4059], ["O", "4i", 0.3993, 0, 0.5289], ["O", "8j", 0.0982, 0.2154, 0.8869]], "relaxed_in": "r²SCAN", "starting_structure": "a calculated one, made by putting other elements into a structure from the Materials Project or the Crystallography Open Database and relaxing it with the learned potential PET-OMat"}, "ground_state": {"method": "r²SCAN", "program": "dft", "energy_above_hull_meV_per_atom": 39, "band_gap_eV": 0.5, "magnetic_order": "antiferromagnetic"}, "notes_on_the_results": {"notes": ["HSE06 can hold up moments and open a false gap in a compound of a 4d or 5d metal that is really a metal, as many ruthenates and molybdates are.", "The remaining notes are on the crystal's structure and ground state.", "The ground state leaves out spin–orbit coupling, which is strong on Ru, and can change or remove the moments, and with them the order and any gap."]}, "run_times": {"this_property": ["HSE06 single point with band energies (26 atoms, 24 k-points, bands at 6 k-points, spin-polarised): 6.4 min on 16 vCPUs (AMD EPYC)."]}}